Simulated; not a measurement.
{"formula": "BiSnS2Cl", "space_group": "C2/m", "property": "spin–orbit splittings at the band edges", "method": {"name": "r²SCAN with spin–orbit coupling", "program": "dft", "known_error": "In our tests on 11 semiconductors with no atom heavier than tellurium, r²SCAN's split-off energies were typically 5% under the measured ones (in Carrier and Wei, arXiv:cond-mat/0403409), while its gaps are usually too narrow, and its spin splittings have had only one test against measurement (Sakano et al., arXiv:1205.3005)."}, "notes": ["The bands, and so the gap, were made self-consistent with spin–orbit coupling, with no atom moved.", "The crystal has an inversion, which with time reversal keeps every level twofold, so no band's spins are split.", "Coordinates of k are in the reciprocal axes of the conventional cell.", "The remaining notes are on the crystal's structure and ground state.", "The ground state's two gaps alone don't show whether spin–orbit coupling has inverted the bands.", "Without spin–orbit coupling, the gap in r²SCAN+rVV10 of a compound of Pb, Bi or Po can be far wider than the real one, as it is in PbTe and Bi₂Te₃.", "With spin–orbit coupling a gap in r²SCAN+rVV10 is usually too narrow, unless the bands are inverted, so it needn't be nearer the real one than the gap without."], "caution": "Some of these results are doubtful; see the notes after them.", "values": {"r²SCAN_gap_without_the_coupling_eV": 0.84, "r²SCAN_gap_with_the_coupling_eV": 0.33, "valence_top_at": "near k = (0, 0.23, 0)", "conduction_bottom_at": "Γ", "valence_spin_splitting_meV": 0, "valence_spin_splitting_coefficient_α_eV_Å": 0, "conduction_spin_splitting_meV": 0, "conduction_spin_splitting_coefficient_α_eV_Å": 0}, "structure": {"cell": {"a": 13.315, "b": 4.006, "c": 9.966, "beta": 92.55}, "sites": [["Bi", "4i", 0.2712, 0, 0.3085], ["Sn", "2a", 0, 0, 0], ["Sn", "2c", 0, 0, 0.5], ["S", "4i", 0.1009, 0, 0.7541], ["S", "4i", 0.3539, 0, 0.5559], ["Cl", "4i", 0.3616, 0, 0.9092]], "relaxed_in": "r²SCAN+rVV10", "starting_structure": "a calculated one, made by putting other elements into a structure from the Materials Project or the Crystallography Open Database and relaxing it with the learned potential PET-OMat"}, "ground_state": {"method": "r²SCAN+rVV10", "program": "dft", "energy_above_hull_meV_per_atom": 58, "magnetic_order": "none"}, "notes_on_the_results": {"notes": ["In so narrow a gap the coupling may have inverted the bands, which this calculation doesn't check.", "Without the coupling, neither edge is a threefold level that lies clear of the other bands, so no split-off energy is given."]}, "run_times": {"this_property": ["r²SCAN single point, 2 runs (10 atoms): 12 s (40 k-points) and 27 s (162 k-points) on 4 vCPUs (Intel Xeon).", "r²SCAN single point with band energies (10 atoms, 96 k-points, bands at 140 k-points): 16 s on 16 vCPUs (Intel Xeon).", "r²SCAN single point with band energies, 2 runs (10 atoms, 96 k-points): 19 s (bands at 10 k-points) and 27 s (bands at 29 k-points) on 4 vCPUs (Intel Xeon).", "r²SCAN+SOC single point with band energies (10 atoms, 60 k-points, with a search for the band edges over many further k-points): 11 s on 16 vCPUs (AMD EPYC).", "Together these used 13 vCPU-minutes."]}}